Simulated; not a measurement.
{"formula": "ZnFeNpO6", "space_group": "P-31c", "property": "relaxed structure and formation energy", "method": {"name": "r²SCAN+U (U = 2.5 eV on Fe)", "program": "dft", "known_error": "On oxides and halides with a U in our tests, it missed measured formation enthalpies by 0.03 eV per atom and volumes by 1% on average."}, "notes": ["A learned potential took the relaxation's first steps, and DFT finished it. No distortion of lower symmetry was looked for, except any that an order of spins or orbitals brings, so the crystal may be unstable against one.", "The values with spin–orbit coupling rest on a further run, with no atom moved and the spins started along c. All the others leave it out. With Pa to Cm we haven't tested the coupling's effect on the formation energy against measurement, and it can differ much between functionals and between programs.", "The hull is built from a list of measured and predicted phases of these elements, in the same method. Most of those were relaxed by a learned potential and then loosely by DFT, which in a few left the potential's cell as it was.", "The energies of the metals with a U, and of O₂, F₂ and Cl₂, each have a shift that is fitted to measured formation enthalpies.", "The formation energy is relative to hcp Zn, Fe's fitted energy, α-Np and O₂'s fitted energy.", "Our list of phases has no other structure of this formula, so none was compared.", "Neptunium has no stable isotope, so this crystal is radioactive.", "Its gap is called direct or indirect in the zone of the magnetic cell, which is twice as large as the crystal's primitive cell and folds its bands.", "In our tests on oxides, the gap in r²SCAN with a U missed measured ones by 0.5 eV on average, and was about as often too wide as too narrow.", "With spin–orbit coupling a gap in r²SCAN+U is usually too narrow, so it needn't be nearer the real one than the gap without.", "r²SCAN+U can choose the wrong magnetic order, or give one to a crystal that really has none."], "caution": "Some of these results are doubtful; see the notes after them.", "values": {"formation_energy_eV_per_atom": -2.095, "energy_above_hull_meV_per_atom": 128, "band_gap_eV": 0.95, "gap_is_direct": true, "least_direct_gap_eV": 0.95, "density_g_per_cm3": 7.3, "volume_Å3_per_atom": 11.49, "magnetic_order": "antiferromagnetic", "kind_of_order_is_decided_in_this_method": true, "net_moment_μB_per_formula_unit": 0.0, "formation_energy_with_spin_orbit_eV_per_atom": -2.14, "band_gap_with_spin_orbit_eV": 0.78, "dimensions_of_bonding": 3, "is_polar": false, "nearest_neighbours_Å": {"Np–O": 2.02, "Fe–O": 2.04, "Zn–O": 2.09}, "neighbours": {"Zn": "6 O at 2.09 Å [ZnO₆ octahedron, angles 85 to 95°]", "Fe": "6 O at 2.04 Å [FeO₆ octahedron]", "Np": "6 O at 2.02 Å [NpO₆ octahedron, angles 85 to 93°]", "O": "1 Np at 2.02 Å, 1 Fe at 2.04 Å and 1 Zn at 2.09 Å"}, "shortest_distances_of_other_pairs_Å": {"Zn–Np": 2.98, "Zn–Fe": 3.73, "Fe–Np": 3.73}, "lowest_mixture_of_other_formulas": [{"formula": "NpO3", "space_group": "I4/mcm", "share_of_atoms": 0.444, "formation_energy_eV_per_atom": -3.082, "structure_is_by_analogy": true}, {"formula": "ZnFe2O4", "space_group": "Fd-3m", "share_of_atoms": 0.389, "formation_energy_eV_per_atom": -1.705, "structure_is_from": "the Materials Project"}, {"formula": "ZnO", "space_group": "P6_3mc", "share_of_atoms": 0.111, "formation_energy_eV_per_atom": -1.71, "structure_is_from": "the Materials Project"}, {"formula": "O2", "share_of_atoms": 0.056}], "energy_above_that_mixture_meV_per_atom": 128}, "structure": {"cell": {"a": 5.164, "c": 8.951}, "sites": [["Zn", "2c", "1/3", "2/3", 0.25], ["Fe", "2b", 0, 0, 0], ["Np", "2d", "2/3", "1/3", 0.25], ["O", "12i", 0.0114, 0.3338, 0.627]], "relaxed_in": "r²SCAN+U (U = 2.5 eV on Fe)", "before_relaxation": {"source": "a calculated one from the Alexandria database", "space_group": "P-31c", "cell": {"a": 5.22, "c": 9.072}, "sites": [["Zn", "2c", "1/3", "2/3", 0.25], ["Fe", "2b", 0, 0, 0], ["Np", "2d", "2/3", "1/3", 0.25], ["O", "12i", 0.0143, 0.3347, 0.627]]}}, "notes_on_the_results": {"notes": ["Through its 6 O, Zn shares edges with 3 Np, and corners with 6 Fe. Through its 6 O, Fe shares corners with 6 Zn and 6 Np. Through its 6 O, Np shares edges with 3 Zn, and corners with 6 Fe.", "Occupations of the d shells' natural orbitals, out of 1 for each spin, with U = 2.5 eV on Fe: Fe, majority 0.99 × 3, 0.98 × 2 and minority 0.25 × 2, 0.10, 0.08 × 2.", "Its band edges weren't searched for again with spin–orbit coupling, so its gap with that may be too wide."]}, "run_times": {"relaxation_and_ground_state": ["The learned potential PET-OMat, first guess at the structure, which DFT may not use (18 atoms): 28 s on 4 vCPUs (AMD EPYC).", "r²SCAN+U single point, 4 runs (18 atoms): from 27 s (144 k-points, light settings) to 44 s (144 k-points, spin-polarised, light settings) on 4 vCPUs (Intel Xeon), summing to 2.5 min.", "r²SCAN+U single point, 12 runs (spin-polarised): from 16 s (18 atoms, 144 k-points, light settings) to 2.6 min (72 atoms, 48 k-points, light settings) on 16 vCPUs, summing to 8.7 min.", "r²SCAN+U relaxation (18 atoms, 144 k-points, spin-polarised, 5 steps): 77 s on 16 vCPUs (Intel Xeon).", "r²SCAN+U single point with band energies, 4 runs (36 atoms, spin-polarised): from 45 s (45 k-points, bands at 14 k-points) to 5.1 min (160 k-points, bands at 121 k-points) on 16 vCPUs (Intel Xeon), summing to 10 min.", "r²SCAN+U+SOC single point with band energies (36 atoms, 45 k-points, bands at 14 k-points): 10 min on 16 vCPUs (Intel Xeon).", "Together these used 8.3 vCPU-hours."]}}